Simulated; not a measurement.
{"formula": "Tl4SiS4", "space_group": "Cc", "property": "point defect", "of": {"defect": "Si vacancy"}, "method": {"name": "HSE06 supercell at one k-point, with the atoms held where r²SCAN+rVV10 left them after a search in PBEsol, and corrected for its size", "program": "VASP 6.6.1, with our DFT code for the band gap and the permittivities, and pydefect 0.10.1 for the correction"}, "notes": ["Charges from +2 to −4 were calculated, in a supercell of 54 atoms whose images lie 11.2 Å apart. There, at one mean-value k-point, away from Γ, VASP relaxed 56 defect structures with PBEsol, and then, with r²SCAN+rVV10, the best at each charge that the defect held. A relaxation stops, often at its first step in the second functional, once it is predicted to gain under 4 meV more in the first or 8 meV in the second, and that gain is counted. One that runs out of steps may have up to 50 meV left. The size correction (after Kumagai and Oba) uses a static permittivity of 20 to 35 by axis.", "In such a compound of Tl, HSE06's gap may be too wide as well as too narrow, and the levels' depths err with it.", "The remaining notes are on the crystal's structure and ground state.", "The gap in r²SCAN+rVV10 is typically 20 to 30% too narrow, by our tests.", "With spin–orbit coupling a gap in r²SCAN+rVV10 is usually too narrow, so it needn't be nearer the real one than the gap without."], "caution": "Some of these results are doubtful; see the notes after them.", "values": {"host_band_gap_eV": 2.44, "stable_charges": null, "transition_levels": [{"charges": "+2/0", "above_valence_band_eV": null, "below_conduction_band_eV": null}, {"charges": "0/-2", "above_valence_band_eV": null, "below_conduction_band_eV": null}, {"charges": "-2/-4", "above_valence_band_eV": null, "below_conduction_band_eV": null}]}, "structure": {"cell": {"a": 12.526, "b": 11.184, "c": 7.513, "beta": 112.79}, "sites": [["Tl", "4a", 0, -0.0022, 0], ["Tl", "4a", 0.0902, 0.2909, 0.4738], ["Tl", "4a", 0.1625, 0.374, 0.9953], ["Tl", "4a", 0.2967, 0.1133, 0.9042], ["Si", "4a", 0.3731, 0.2102, 0.4487], ["S", "4a", 0.2066, 0.1475, 0.2644], ["S", "4a", 0.3523, 0.3484, 0.6271], ["S", "4a", 0.456, 0.2779, 0.2709], ["S", "4a", 0.4693, 0.0641, 0.6211]], "relaxed_in": "r²SCAN+rVV10", "starting_structure": "a calculated one from the Materials Project"}, "ground_state": {"method": "r²SCAN+rVV10", "program": "our DFT code", "energy_above_hull_meV_per_atom": 0, "magnetic_order": "none"}, "notes_on_the_results": {"notes": ["VASP then ran HSE06 on five of the defect's structures and on the perfect cell, with the atoms held. Those are the states that were stable in r²SCAN or might become so, and the hybrid hasn't tested any other charge. The valence-band top is the perfect cell's highest level, moved by r²SCAN's step from its k-point to the true top, and the gap of 2.4 eV is HSE06's by our DFT code. These values leave out spin–orbit coupling, which narrows the ground state's gap by 0.27 eV.", "As the Fermi level rises through the gap, the defect's charge seems to go from +2 to 0, then −2, then −4. (+2/0) isn't settled, and came out 0.82 eV above the valence-band top and 1.62 eV below the conduction-band bottom. It takes more than one electron at once (negative U), and there the charge +1 lies 0.27 eV higher. (0/−2) isn't settled: at a charge of −1, its hole might trap itself in so polar a crystal, and no distortion that would trap it was calculated. Whatever that state's energy, the charges 0 and −2 cross 1.20 eV above the valence-band top and 1.24 eV below the conduction-band bottom. The charge of 0 may not be stable at all, since the state at a charge of −1 may lie lower. (−2/−4) isn't settled: at a charge of −3, not every starting structure settled in the search for a distortion that traps its hole. Whatever that state's energy, the charges −2 and −4 cross 1.68 eV above the valence-band top and 0.76 eV below the conduction-band bottom. The charge of −2 may not be stable at all, since the state at a charge of −3 may lie lower.", "Counting from the valence-band top, the study from r²SCAN+rVV10's energies, in the same gap, has (+2/0) at 0.73 eV; (0/−2) unsettled at 1.09 eV; (−2/−4) unsettled at 1.55 eV.", "At a charge of −4, one S atom nearby moves 1.2 Å away from the site, and then has 6 Tl at 2.83 to 3.38 Å. At a charge of −2, its 4 nearest S (at first 2.13 Å away) move by up to 0.8 Å outwards and 0.3 Å inwards, and two S have formed a bond of 2.09 Å. At a charge of 0, one S atom nearby moves 1.5 Å towards the site, and then has 2 S at 2.07 Å, while one other S atom moves 1.2 Å away from the site. At a charge of +2, one S atom nearby moves 2.0 Å, into the empty site, and then has 3 S at 2.06 Å.", "At a charge of +2, 0 and −2 at least one starting structure didn't settle, or rearranged the whole cell, and is left out. At the higher charges, the vacancy's holes can bond the anions around it in many ways. So further starting structures brought those anions together, or moved one towards the empty site. The most promising new structures, if any, were also relaxed in r²SCAN+rVV10, and count where it finds them clearly lower. A still lower one isn't ruled out. Not every starting structure settled in the search for a distortion that traps a hole at a charge of −4, so a lower state at a charge of −3 may have been missed.", "At a charge of +2 it has in effect become S on Si's site beside a vacancy of S. No barrier to that change was calculated, so a plain vacancy may persist, with other levels. Only the nearest neighbours are listed, so longer bonds may be left out."], "on_the_method": {"known_error": "This sort of defect wasn't checked systematically, but donors' levels deeper than 0.1 eV were 0.3 eV from measured ones on average, and anion vacancies' 0.5 eV."}}, "run_times": {"this_property": ["Our DFT code, r²SCAN single point (18 atoms, 24 k-points): 22 s on 4 vCPUs (AMD EPYC).", "Our DFT code, r²SCAN single point (18 atoms, 80 k-points): 15 s on 16 vCPUs (AMD EPYC).", "Our DFT code, r²SCAN single point with band energies, 3 runs (18 atoms, 24 k-points): from 13 s (bands at 27 k-points) to 25 s (bands at 68 k-points) on 16 vCPUs (AMD EPYC), summing to 58 s.", "Our DFT code, HSE06 single point with band energies (18 atoms, 3×3×3 k-mesh, bands at 3 k-points): 2.0 min on 16 vCPUs (AMD EPYC).", "Our DFT code, r²SCAN single point with band energies (18 atoms, 36 k-points, bands at 4 k-points): 28 s on 4 vCPUs (Intel Xeon).", "Our DFT code, r²SCAN DFPT Γ-point phonons, permittivity and Born charges with their ground state (18 atoms, 36 k-points, further k-points of its own for the field's response): 93 s on 16 vCPUs (Intel Xeon).", "Our DFT code, r²SCAN DFPT Γ-point phonons with their ground state (18 atoms, 120 k-points): 92 s on 16 vCPUs (AMD EPYC).", "pydefect, finite-size charge corrections, 58 runs: 2 to 5 s each on 4 vCPUs, summing to 2.4 min.", "Its runs, timed or not, include those on the perfect crystal, and the semilocal search for the defect's structures."]}}